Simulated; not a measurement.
{"formula": "Na4PtIn3O8", "space_group": "C2/m", "property": "refractive index and optical absorption", "method": {"name": "r²SCAN by independent particles, moved to HSE06's gap, without excitons, local fields, phonons or spin–orbit coupling", "program": "dft", "known_error": "We have no test on magnets, and in our tests on 54 other crystals with direct gaps over 1.2 eV, it missed the refractive index measured below the gap by 3% on average."}, "notes": ["In a magnet one shift for all transitions is crude, and those within an ion's own shell, which colour many such crystals, are missing. If p, d or f levels of Pt form a band edge, spin–orbit coupling mixes them, which can brighten a weak or forbidden transition, though not one that parity forbids.", "Spin–orbit coupling, which is left out, may change the gap and this spectrum.", "The onsets share the error of HSE06's gap. In our one test on a magnet of a 4d or 5d metal HSE06's gap was about 2 eV wider than the measured one, and in 44 magnetic insulators of 3d metals it missed by 0.7 eV on average.", "The remaining notes are on the crystal's structure and ground state.", "With spin–orbit coupling a gap in r²SCAN is usually too narrow, so it needn't be nearer the real one than the gap without.", "The magnetic orders were compared without spin–orbit coupling, which is strong on Pt, and can change which is lowest.", "r²SCAN can choose the wrong magnetic order, or give one to a crystal that really has none."], "caution": "The crystal's structure or ground state is in some doubt; see the notes after the results.", "values": {"refractive_index_at_long_wavelengths": 2.01, "electronic_permittivity": 4.03, "refractive_index_at_589_nm": 2.14, "refractive_index_at_589_nm_by_polarisation": {"at 23° from c": 1.97, "along b": 2.12, "at 11° from a": 2.31}, "birefringence_at_long_wavelengths": 0.18, "birefringence_at_589_nm": 0.333, "abbe_number": null, "onset_of_direct_absorption_at_1_per_μm_eV": 2.35, "onset_above_band_gap_eV": 0.13, "onset_of_direct_absorption_at_10_per_μm_eV": 2.42, "direct_absorption_at_589_nm_per_μm": 0, "efficiency_of_an_ideal_solar_cell_0.5_μm_thick_by_direct_absorption_percent": 9.2}, "structure": {"cell": {"a": 11.377, "b": 6.385, "c": 6.51, "beta": 123.97}, "sites": [["Na", "2a", 0, 0, 0], ["Na", "2b", 0, 0.5, 0], ["Na", "4e", 0.25, 0.25, 0], ["Pt", "2c", 0, 0, 0.5], ["In", "2d", 0, 0.5, 0.5], ["In", "4f", 0.25, 0.25, 0.5], ["O", "4i", 0.258, 0, 0.7311], ["O", "4i", 0.2649, 0, 0.284], ["O", "8j", 0.0133, 0.2376, 0.2957]], "relaxed_in": "r²SCAN", "starting_structure": "a calculated one from the Alexandria database"}, "ground_state": {"method": "r²SCAN", "program": "dft", "energy_above_hull_meV_per_atom": 65, "magnetic_order": "antiferromagnetic"}, "notes_on_the_results": {"notes": ["Every transition is moved up by 1.02 eV, which makes the least direct gap 2.23 eV, as in HSE06. That is also its band gap, to within 0.02 eV. The calculated cell, of 32 atoms, is nearly 8 copies of a smaller one, whose bands it folds together, so the least direct gap here may be an indirect gap of that smaller cell.", "The transition across r²SCAN's least direct gap is forbidden or nearly so: its Kane energy 2|p|²/m is under 0.01 eV. The first transition at that point whose mean Kane energy is 1 eV or more lies 1.90 eV higher.", "The polarisations' onsets lie close together: their spread, from where one reaches 1 per μm to where all do, is 0.03 eV.", "Up to 9 eV, the mean ε₂, smoothed by 0.1 eV, has peaks of 1.3 at 2.5 eV, 0.58 at 3.4 eV, 3.4 at 4.5 eV and 4.1 at 6.6 eV.", "The mean index doesn't rise from 656 nm to 486, where it is 2.09 and 1.75, so it has no Abbe number.", "Sunlight (AM1.5G) offers 10.3 mA/cm² above the band gap of 2.22 eV, of which a film 500 nm thick on a mirror, with no reflection at its front, absorbs 5.3. With only the radiative loss of a perfect absorber with that gap, a film's efficiency would be 9.2%.", "The remaining notes are on the crystal's structure and ground state.", "The ground state's band edges weren't searched for again with spin–orbit coupling, so its gap with that may be too wide.", "Without a U, the gap in r²SCAN of a compound with moments on an open d shell can be several times too narrow."]}, "run_times": {"this_property": ["HSE06 single point with band energies (32 atoms, 24 k-points, bands at 6 k-points, spin-polarised): 1.8 min on 16 vCPUs (Intel Xeon).", "r²SCAN single point with independent-particle optics (32 atoms, 108 k-points, 239 bands, k·p interpolation between the k-points, spin-polarised): 2.9 min on 16 vCPUs (Intel Xeon).", "r²SCAN single point with independent-particle optics (32 atoms, 108 k-points, 1 k-point for the optics, 50 empty bands, spin-polarised): 63 s on 16 vCPUs (Intel Xeon).", "Together these used 93 vCPU-minutes."]}}